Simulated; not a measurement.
{"formula": "Sr2CdWO6", "space_group": "P2_1/c", "property": "Seebeck coefficient against doping and temperature", "of": {"carriers": "holes"}, "method": {"name": "Boltzmann equation at a constant relaxation time, on r²SCAN's bands with spin–orbit coupling", "program": "The DFT code and BoltzTraP2 26.3.1", "known_error": "In our only tests with gaps over 1 eV in r²SCAN, on three oxides and TiCoSb, whose gaps reach 2.2 eV, it fell short of all 14 measured coefficients, typically by a third. Our checks add no k-points between the lines that a note describes, so a value can occasionally be off by several times what they show, above all where many bands cross near an edge, as in a supercell."}, "notes": ["Each mass is that of one parabolic band with as many holes and the same conductivity or Seebeck coefficient.", "The values without an axis are for grains of all orientations side by side. In so low a symmetry the axes are the conductivity's principal ones, which are found anew at each doping and temperature.", "While one sign of carrier conducts, the coefficient depends on how the relaxation time changes with energy, and not on its length. The second set of values has scattering in proportion to the density of states, which in doped crystals missed measurements by more, nearly always falling short, and sometimes had the wrong sign.", "Doping only moves the Fermi level in the static crystal's bands, which is crude at 10²¹ per cm³. Phonon drag and polarons are left out, and whether the crystal can be so doped or so heated isn't calculated.", "The remaining notes are on the crystal's structure and ground state.", "In a wide-gap oxide of Ti, V, Nb, Ta, Mo or W, the gap in r²SCAN is typically 0 to 15% below the measured edge of absorption, by our tests.", "With spin–orbit coupling a gap in r²SCAN is usually too narrow, so it needn't be nearer the real one than the gap without."], "caution": "Some of these results are doubtful; see the notes after them.", "values": {"net_doping_per_cm3": [1e+18, 1e+19, 1e+20, 1e+21], "seebeck_coefficient_microvolt_per_K": {"300 K": [694, 499, 320, 169], "600 K": [815, 617, 419, 226], "900 K": [854, 656, 458, 261]}, "seebeck_coefficient_with_scattering_by_density_of_states_microvolt_per_K": {"300 K": [505, 308, 126, -1], "600 K": [671, 473, 277, 100], "900 K": [750, 552, 354, 166]}, "seebeck_coefficient_by_axis_microvolt_per_K": {"best conducting": {"300 K": [693, 497, 340, 172], "600 K": [815, 617, 419, 223], "900 K": [852, 653, 455, 257]}, "second": {"300 K": [719, 523, 318, 165], "600 K": [813, 615, 417, 224], "900 K": [853, 654, 456, 259]}, "third": {"300 K": [668, 472, 296, 171], "600 K": [818, 620, 423, 234], "900 K": [860, 662, 464, 267]}}, "conductivity_over_relaxation_time_1e18_per_ohm_m_s": {"300 K": [0.012, 0.12, 1.1, 8.5], "600 K": [0.0062, 0.062, 0.62, 5.6], "900 K": [0.0044, 0.044, 0.44, 4.1]}, "conductivity_over_relaxation_time_by_axis_1e18_per_ohm_m_s": {"best conducting": {"300 K": [0.013, 0.13, 1.2, 10], "600 K": [0.0071, 0.071, 0.7, 6.4], "900 K": [0.005, 0.05, 0.49, 4.7]}, "second": {"300 K": [0.013, 0.12, 1.2, 8.9], "600 K": [0.0065, 0.065, 0.64, 5.8], "900 K": [0.0046, 0.046, 0.45, 4.3]}, "third": {"300 K": [0.011, 0.11, 0.93, 6.3], "600 K": [0.0051, 0.051, 0.51, 4.6], "900 K": [0.0037, 0.037, 0.37, 3.5]}}, "fermi_level_below_the_valence_band_top_eV": {"300 K": [-0.12, -0.06, 0.0, 0.07], "600 K": [-0.35, -0.23, -0.11, 0.02], "900 K": [-0.59, -0.42, -0.24, -0.05]}, "conductivity_mass_in_electron_masses": {"300 K": [2.4, 2.4, 2.6, 3.3], "600 K": [4.5, 4.5, 4.6, 5.0], "900 K": [6.4, 6.4, 6.4, 6.8]}, "seebeck_mass_in_electron_masses": {"300 K": [4.7, 4.8, 5.5, 7.3], "600 K": [6.0, 6.0, 6.1, 6.0], "900 K": [5.5, 5.5, 5.4, 5.3]}, "highest_power_factor_over_relaxation_time_1e10_W_per_m_K2_s": {"300 K": 24, "600 K": 29, "900 K": 28}, "doping_at_that_power_factor_per_cm3": {"300 K": 1e+21, "600 K": 1e+21, "900 K": 1e+21}, "seebeck_coefficient_at_that_power_factor_microvolt_per_K": {"300 K": 169, "600 K": 226, "900 K": 261}, "gap_of_these_bands_eV": 3.53}, "structure": {"cell": {"a": 5.734, "b": 5.853, "c": 9.958, "beta": 125.19}, "sites": [["Sr", "4e", 0.2394, 0.0436, 0.7486], ["Cd", "2a", 0, 0, 0], ["W", "2d", 0.5, 0, 0.5], ["O", "4e", 0.1907, 0.187, 0.4609], ["O", "4e", 0.2702, 0.7314, 0.4531], ["O", "4e", 0.3536, 0.0266, 0.2718]], "relaxed_in": "r²SCAN", "starting_structure": "a calculated one from the Materials Project"}, "ground_state": {"method": "r²SCAN", "program": "dft", "energy_above_hull_meV_per_atom": 0, "magnetic_order": "none"}, "notes_on_the_results": {"notes": ["The bands have a gap of 3.53 eV, against a gap of 3.66 eV without spin–orbit coupling.", "Within 0.3 eV of their top, the valence bands have maxima at the zone-boundary point k = (0.5, 0, −1) (one valley), at the zone-boundary point k = (0, 0.5, 0.5) (one valley, 0.07 eV lower), at the zone-boundary point k = (0.5, 0, −1) (one valley, 0.07 eV lower), at a point near k = (0.26, 0.33, −0.28) (4 valleys, 0.07 eV lower) and further off at other points. Here k is in the reciprocal axes of the conventional cell. Valleys with a barrier of under 15 meV between them count as one. Where two bands cross, the interpolation can make the crossing look like a valley.", "The sums count the calculated bands' states within 1.2 eV of the band edges, with BoltzTraP2's limit on the Fermi function's argument (fd._FD_XMAX) set to 60. For the second set, our script finds the mean squared velocity at each energy in bins of 0.005 meV, on up to eight randomly shifted k-meshes.", "BoltzTraP2 interpolated the bands from 672 k-points that symmetry leaves distinct, and misses further points near the edges by about 1 meV. The crystal's lattice planes lie up to 8.1 Å apart, so each k-point near a band edge was put on a line of 12 across the zone, at right angles to those planes. As a check, the sums were repeated with lines of half as many, and with a Fourier series that is smoother from one line to the next, each time with other random shifts. That changes the given tables of Seebeck coefficients and conductivities by 3% or less, with a coefficient's size taken as at least 86 μV/K and at most 500.", "The highest power factor is sought among the dopings of 10¹⁷ to 10²¹ per cm³ that give the coefficient the carriers' own sign, and leave the Fermi level within 0.5 eV of the gap. At 300, 600 and 900 K it is still rising at one of those limits."]}, "run_times": {"this_property": ["r²SCAN+SOC single point with band energies, 4 runs (20 atoms, 36 k-points): from 19 s (bands at 13 k-points) to 73 s (bands at 122 k-points) on 16 vCPUs (AMD EPYC), summing to 3.1 min.", "r²SCAN+SOC single point with band energies, 2 runs (20 atoms, 36 k-points, bands at 206 k-points): 3.2 to 5.0 min each on 16 vCPUs (Intel Xeon).", "BoltzTraP2, band interpolation and Boltzmann transport, 3 runs (20 atoms, 20 bands): from 22 s (351 irreducible k-points) to 23 s (672 irreducible k-points) on 4 vCPUs (AMD EPYC), summing to 68 s.", "BoltzTraP2, band interpolation and search for valleys (20 atoms, 20 bands, 266 irreducible k-points): 3 s on 4 vCPUs (AMD EPYC).", "Together these used 3.1 vCPU-hours."]}}